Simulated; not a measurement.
{"formula": "K3Y2PuS6", "space_group": "C2/m", "property": "relaxed structure and formation energy", "method": {"name": "r²SCAN+rVV10", "program": "dft", "known_error": "On compounds of Pa to Cm in our tests, with or without rVV10, it missed over 50 measured formation enthalpies by 0.07 to 0.08 eV per atom and 147 volumes by 2.2% on average."}, "notes": ["A learned potential took the relaxation's first steps, and DFT finished it. No distortion of lower symmetry was looked for, except any that an order of spins or orbitals brings, so the crystal may be unstable against one.", "The values with spin–orbit coupling rest on a further run, with no atom moved and the spins started along c. All the others leave it out. With Pa to Cm we haven't tested the coupling's effect on the formation energy against measurement, and it can differ much between functionals and between programs.", "The hull is built from a list of measured and predicted phases of these elements, in the same method. Most of those were relaxed by a learned potential and then loosely by DFT, which in a few left the potential's cell as it was.", "In our tests the cohesive energies of 22 transition metals missed by 0.4 eV per atom on average, and a compound carries its elements' errors in proportion.", "In our tests the cohesive energies of Th to Cm missed by up to 1 eV per atom.", "The density takes Pu's mass number as 244.", "A label such as K1 counts that element's sites, in the structure's order.", "The formation energy is relative to bcc K, hcp Y (ferromagnetic in r²SCAN+rVV10, unlike the real metal; the moments lower that metal by about 40 meV per Y atom), distorted δ-Pu (not its usual form, antiferromagnetic in r²SCAN+rVV10, unlike the real metal) and orthorhombic S₈.", "Our list of phases has no other structure of this formula, so none was compared.", "A partly filled 5f shell has several states in r²SCAN, and a calculation can end in one that is up to 0.1 eV per atom above the lowest, with another gap and another ranking of the magnetic orders.", "The moments on plutonium are the spins alone, without the orbital moment, which opposes the spin and is usually as large or larger. The real moments on plutonium, and their order, may be quite different, or they may vanish. With five 5f electrons plutonium's real moment is about 1 μB at most, and with six it is zero, so a larger spin here doesn't mean a larger real moment.", "Plutonium has no stable isotope, so this crystal is radioactive.", "With spin–orbit coupling a gap in r²SCAN+rVV10 is usually too narrow, so it needn't be nearer the real one than the gap without.", "r²SCAN+rVV10 can choose the wrong magnetic order, or give one to a crystal that really has none."], "caution": "Some of these results are doubtful; see the notes after them.", "structure": {"cell": {"a": 7.053, "b": 12.169, "c": 7.624, "beta": 107.96}, "sites": [["K", "2a", 0, 0, 0], ["K", "4g", 0, 0.3338, 0], ["Y", "4h", 0, 0.1666, 0.5], ["Pu", "2d", 0, 0.5, 0.5], ["S", "4i", 0.2295, 0, 0.7052], ["S", "8j", 0.2378, 0.331, 0.7049]], "relaxed_in": "r²SCAN+rVV10", "before_relaxation": {"source": "a calculated one from the Alexandria database", "space_group": "C2/m", "cell": {"a": 7.079, "b": 12.261, "c": 7.722, "beta": 107.79}, "sites": [["K", "2a", 0, 0, 0], ["K", "4g", 0, 0.3332, 0], ["Y", "4h", 0, 0.1666, 0.5], ["Pu", "2d", 0, 0.5, 0.5], ["S", "4i", 0.231, 0, 0.7019], ["S", "8j", 0.2354, 0.3319, 0.7017]]}}, "values": {"formation_energy_eV_per_atom": -2.127, "energy_above_hull_meV_per_atom": 1, "cohesive_energy_eV_per_atom": 4.93, "band_gap_eV": 0.98, "gap_is_direct": true, "least_direct_gap_eV": 0.98, "density_g_per_cm3": 3.9, "volume_Å3_per_atom": 25.94, "magnetic_order": "ferromagnetic", "kind_of_order_is_decided_in_this_method": false, "net_moment_μB_per_formula_unit": 5.0, "formation_energy_with_spin_orbit_eV_per_atom": -2.121, "band_gap_with_spin_orbit_eV": 0.85, "dimensions_of_bonding": 3, "is_polar": false, "nearest_neighbours_Å": {"Y–S": 2.76, "Pu–S": 2.8, "K–S": 3.15}, "neighbours": {"K1": "6 S (2 at 3.15 and 4 at 3.19 Å) [KS₆ octahedron, angles 79 to 101°]", "K2": "6 S (2 at 3.15, 2 at 3.18 and 2 at 3.19 Å) [KS₆ octahedron, angles 79 to 101°]", "Y": "6 S at 2.76 Å [YS₆ octahedron, angles 85 to 94°]", "Pu": "6 S (4 at 2.80 and 2 at 2.82 Å) [PuS₆ octahedron, angles 85 to 95°]", "S1": "2 Y at 2.76 Å, 1 Pu at 2.82 Å and 3 K (1 at 3.15 and 2 at 3.18 Å)", "S2": "2 Y at 2.76 Å, 1 Pu at 2.80 Å and 3 K (1 at 3.15 and 2 at 3.19 Å)"}, "lowest_mixture_of_other_formulas": [{"formula": "KYS2", "space_group": "R-3m", "share_of_atoms": 0.667, "formation_energy_eV_per_atom": -2.206, "structure_is_from": "the Materials Project"}, {"formula": "KPuS2", "space_group": "R-3m", "share_of_atoms": 0.333, "formation_energy_eV_per_atom": -1.972, "structure_is_by_analogy": true}], "energy_above_that_mixture_meV_per_atom": 1}, "notes_on_the_results": {"notes": ["Another state ties with parallel spins, which are shown by convention.", "Through its 6 S, Y shares edges with 3 Y and 3 Pu. Through its 6 S, Pu shares edges with 6 Y. That count leaves out K.", "The magnetic order is undecided, since the lowest states are too close to rank with confidence. The spins lie 7.0 Å or more apart and hardly couple, so they would be paramagnetic at all but the lowest temperatures.", "The band gap is direct, at a point near k = (0, 0.67, 0). Both edges of the gap belong to the majority spin. The valence bands are as high at the zone-boundary point k = (0, 1, 0), to within 0.01 eV. The conduction bands are as low at a point near k = (0.28, 0.57, −0.32), to within 0.01 eV. r²SCAN puts the filled 5f levels of plutonium too high and the empty ones too low, so the real gap may be much wider than r²SCAN's. Here k is in the reciprocal axes of the conventional cell."]}, "run_times": {"relaxation_and_ground_state": ["The learned potential PET-OMat, first guess at the structure, which DFT may not use (12 atoms): 8 s on 4 vCPUs (AMD EPYC).", "r²SCAN+rVV10 single point (12 atoms, 32 k-points, spin-polarised): 69 s on 4 vCPUs (AMD EPYC).", "r²SCAN+rVV10 single point, 12 runs (spin-polarised): from 15 s (12 atoms, 63 k-points, light settings) to 1.7 min (24 atoms, 90 k-points) on 16 vCPUs, summing to 8.9 min.", "r²SCAN+rVV10 relaxation (12 atoms, 63 k-points, spin-polarised, 6 steps): 2.0 min on 16 vCPUs (Intel Xeon).", "r²SCAN+rVV10 relaxation (24 atoms, 18 k-points, spin-polarised, 2 steps): 7.5 min on 32 vCPUs (Intel Xeon).", "r²SCAN+rVV10 relaxation, with its SCF unconverged (24 atoms, 18 k-points, spin-polarised): 2.3 min on 16 vCPUs (Intel Xeon).", "r²SCAN+rVV10 single point with band energies, 3 runs (12 atoms, spin-polarised): from 23 s (36 k-points, bands at 19 k-points) to 1.8 min (180 k-points, bands at 59 k-points) on 16 vCPUs, summing to 3.3 min.", "r²SCAN+rVV10+SOC single point with band energies, 2 runs (12 atoms, 36 k-points): 2.9 min (bands at 19 k-points) and 8.5 min (with a search for the band edges over many further k-points) on 16 vCPUs (Intel Xeon).", "Together these used 12 vCPU-hours."]}}